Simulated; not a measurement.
{"film": "borosilicate glass with four B to 15 Si", "guest": "Zn", "method": "Plane-wave PAW DFT in our DFT code, at Γ, in fixed periodic cells with one added atom of the guest. Many starts were proposed by a learned potential, and r²SCAN found every structure here, with a cutoff of 330 eV, coarse grids and a held total spin. Energies are single points at those structures, with a free spin and the program's search for lower electronic states, in r²SCAN, r²SCAN+rVV10 and PBEsol at 570 eV, and in HSE06 and DD-PBE0 at 510 eV. (The cutoffs are smooth, and the program's warnings quote their upper ends, 10% higher.) Another method may prefer another site, spin or path than r²SCAN's. DD-PBE0 is PBE0 with 1/ε∞ of exact exchange, here 0.47. A full shell with a wide gap was tested for a magnetic state only in r²SCAN. There is no spin–orbit coupling, and no thermal or zero-point term. A cell's highest filled and lowest empty Kohn–Sham levels are given where they lie at the guest, shifted for its images, which can put them outside the gap.", "cells": "The film is modelled by 5 periodic cells, with no surface, which were chosen from 12 for a low energy and a wide gap. Each was built from chosen groups, with no dangling bond, by Wooten, Winer and Weaire's bond switching on our own rough springs, at a chosen 2.12 g/cm³, so its chemistry is assumed, and a deposited film has more defects. The learned potential PET-MAD-S 1.6 then relaxed each, with or without a brief anneal, and kept whichever of 40 or more local disturbances lowered it, and r²SCAN+rVV10 relaxed it to zero stress. This record uses 2 of them.", "check_against_measurements": "We found no measured energy of solution or charge level to check these against. Ten ions' bonds in silica, two silicate glasses and As₂Se₃ were a mean of 3.7% from those in X-ray absorption, and mostly too long, which missed our mark of 3%. The measured ions have compensating charges nearby, which these lack, and six are in a glass of another composition.", "known_errors": "Cells scatter by a median 0.14 eV, and in 10 trials another seed's first search moved the stablest energy by a mean of 0.15 eV (each about 6% of a typical one), and at worst by 0.65 eV. In cells four times as large, 9 energies at charge +1 moved by a mean of 0.02 eV (about 1%), 16 at +2 by 0.10 eV (2%), and 10 at higher charges by 0.25 eV (5%), and at worst by 0.53 eV. About a tenth of charged sites have a potential that is centred away from the guest, and can be further off. VASP's r²SCAN, at the same structures, differed from 21 energies of solution by a mean of 0.04 eV (1.5%). A search twice as hard found a site over 0.1 eV lower for 16 of 81 charges, and ended that much higher for 3. Real films have rarer and deeper sites, and other defects, than a few small cells do, and their density may differ.", "film_alone": {"atoms_in_a_cell": {"Si": 30, "B": 8, "O": 72}, "density_g_per_cm3": 2.11, "r²SCAN_permittivity_at_Γ_as_a_median_of_three_cells": {"static": 3.62, "optical": 2.11}, "gap_at_Γ_eV": {"r²SCAN": 6.36, "r²SCAN+rVV10": 6.22, "PBEsol": 5.68, "HSE06": 7.48, "DD-PBE0": 10.54}}, "definitions": "An energy of solution is that of moving one atom from its own crystal (hcp Zn, relaxed in each semilocal method on a dense mesh), or from the vacuum, to the lowest site found in a cell. Any electrons go to or from the middle of that method's gap. A real contact sets another Fermi level, and each eV higher adds the charge × 1 eV, so a negative energy needn't mean that the metal dissolves. A charge is the whole cell's, and needn't be the guest's oxidation state. Its images are corrected by Kumagai and Oba's scheme. Charges from 0 to +2 were tried. A learned potential relaxed over 100 starts in a cell, in its voids and its bonds, and at each charge r²SCAN relaxed the lowest few and some others. The guest replaces no atom, so a slow reaction with the film could end lower. A charge has values only if r²SCAN leaves no loose electron, hole or spin in the film in at least half of the cells, though the film's own bonds may take up or give a pair of electrons. A level under 0 or over the gap lies in a band. Two of the film's atoms count as bonded up to 0.33 Å over their covalent radii's sum, unless both are Si, Ge, B or P and they share two or more N, O or C neighbours. A bond is listed as broken or made only if their distance also changes by over 0.5 Å, and a metal's contacts with metals, Si or Ge aren't listed.", "stablest_charge_at_mid-gap": {"r²SCAN": "0", "r²SCAN+rVV10": "0", "PBEsol": "0", "HSE06": "0", "DD-PBE0": "0"}, "its_mean_energy_of_solution_eV": {"from_its_crystal": {"r²SCAN": 1.34, "r²SCAN+rVV10": 1.32, "PBEsol": 1.51}, "from_the_free_atom": {"r²SCAN": -0.14, "r²SCAN+rVV10": -0.37, "PBEsol": -0.08, "HSE06": 0.02, "DD-PBE0": 0.04}}, "mean_charge_levels_over_the_valence_edge_eV": {"r²SCAN": {"+2/+1": 2.19, "+1/0": 2.3}, "r²SCAN+rVV10": {"+2/+1": 2.2, "+1/0": 2.31}, "PBEsol": {"+2/0": 1.96}, "HSE06": {"+2/+1": 3.03, "+1/0": 3.04}, "DD-PBE0": {"+2/+1": 5.0, "+1/0": 5.18}}, "methods_agree_on": {"the_stablest_charge": true, "the_sign_from_its_crystal": true, "the_sign_from_the_free_atom": false}, "by_charge": {"0": {"mean_from_its_crystal_eV": {"r²SCAN": 1.34, "r²SCAN+rVV10": 1.32, "PBEsol": 1.51}, "mean_from_the_free_atom_eV": {"r²SCAN": -0.14, "r²SCAN+rVV10": -0.37, "PBEsol": -0.08, "HSE06": 0.02, "DD-PBE0": 0.04}, "r²SCAN_lowest_sites": {"cell 1": {"from_its_crystal_eV": 1.33, "film's_bonds_changed": "none", "neighbours_Å": "none (the nearest is O at 3.58)", "guest's_Bader_charge_e": 0.08, "cell's_moment_μB": 0, "highest_filled_level": {"over_the_film's_valence_edge_eV": 2.17, "share_on_the_guest": 0.85}, "atoms_within_3.6_Å_of_the_guest_xyz": "O -3.10 1.79 -0.10"}, "cell 2": {"from_its_crystal_eV": 1.34, "film's_bonds_changed": "none", "neighbours_Å": "none (the nearest is O at 3.50)", "guest's_Bader_charge_e": 0.07, "cell's_moment_μB": 0, "highest_filled_level": {"over_the_film's_valence_edge_eV": 2.0, "share_on_the_guest": 0.88}, "atoms_within_3.6_Å_of_the_guest_xyz": "O -0.41 -3.47 0.08"}}}, "+1": {"mean_from_its_crystal_eV": {"r²SCAN": 2.21, "r²SCAN+rVV10": 2.12, "PBEsol": 2.46}, "mean_from_the_free_atom_eV": {"r²SCAN": 0.74, "r²SCAN+rVV10": 0.43, "PBEsol": 0.88, "HSE06": 0.72, "DD-PBE0": 0.13}, "r²SCAN_lowest_sites": {"cell 1": {"from_its_crystal_eV": 2.37, "charge_correction_in_that_eV": 0.44, "film's_bonds_changed": "none", "neighbours_Å": "O 2.22, O 2.25, O 2.31", "guest's_Bader_charge_e": 0.81, "cell's_moment_μB": 1.0, "guest's_Hirshfeld_moment_μB": 0.74, "highest_filled_level": {"over_the_film's_valence_edge_eV": 1.03, "share_on_the_guest": 0.73}, "lowest_empty_level": {"over_the_film's_valence_edge_eV": 2.79, "share_on_the_guest": 0.69}, "atoms_within_3.6_Å_of_the_guest_xyz": "O -2.20 0.08 0.27; O -0.65 0.58 -2.08; O 0.82 -1.40 -1.64; Si -0.15 -0.79 -2.80; B -2.62 -0.87 1.20; O 0.24 -2.95 1.07; O -2.15 -2.12 1.04; Si -2.84 1.62 0.21; O -1.95 2.46 1.23; Si -1.40 2.01 -2.39; Si 2.38 -1.97 -1.57; O -2.53 2.18 -1.25"}, "cell 2": {"from_its_crystal_eV": 2.06, "charge_correction_in_that_eV": 0.42, "film's_bonds_changed": "none", "neighbours_Å": "O 2.15, O 2.16", "guest's_Bader_charge_e": 0.83, "cell's_moment_μB": 1.0, "guest's_Hirshfeld_moment_μB": 0.71, "highest_filled_level": {"over_the_film's_valence_edge_eV": 1.36, "share_on_the_guest": 0.69}, "lowest_empty_level": {"over_the_film's_valence_edge_eV": 3.09, "share_on_the_guest": 0.65}, "atoms_within_3.6_Å_of_the_guest_xyz": "O -1.88 0.27 0.99; O 0.62 -0.93 1.85; O 0.42 -2.68 0.04; O -2.44 0.32 -1.23; B -2.83 0.60 0.03; O 2.53 1.74 0.26; Si 1.06 -2.50 1.51; B 1.28 -0.19 2.85; B -2.06 0.22 2.39; O 1.58 1.09 2.60; O 1.72 2.10 -2.27"}}}, "+2": {"mean_from_its_crystal_eV": {"r²SCAN": 3.21, "r²SCAN+rVV10": 3.03, "PBEsol": 3.27}, "mean_from_the_free_atom_eV": {"r²SCAN": 1.73, "r²SCAN+rVV10": 1.34, "PBEsol": 1.69, "HSE06": 1.43, "DD-PBE0": 0.4}, "r²SCAN_lowest_sites": {"cell 1": {"from_its_crystal_eV": 3.2, "charge_correction_in_that_eV": 1.67, "film's_bonds_changed": "none", "neighbours_Å": "O 2.00, O 2.01, O 2.05, O 2.15, O 2.19", "guest's_Bader_charge_e": 1.41, "cell's_moment_μB": 0, "lowest_empty_level": {"over_the_film's_valence_edge_eV": 3.6, "share_on_the_guest": 0.31}, "atoms_within_3.6_Å_of_the_guest_xyz": "O -0.10 0.16 -1.99; O 1.28 1.32 0.82; O -1.07 -1.63 0.63; O 0.96 -1.88 -0.36; O -1.19 1.42 1.17; B -0.15 -2.57 0.14; Si 0.18 1.89 1.94; O -2.48 -0.47 -1.15; O 2.32 0.94 -1.45; Si 1.48 0.12 -2.54; B -1.97 2.24 0.30; O -1.40 2.50 -0.90; Si -1.69 -0.07 -2.52; Si -2.69 -1.46 0.13; Si 2.40 1.99 -0.24; B 1.70 -2.34 -1.49; O 1.94 -1.43 -2.46; O 0.37 1.08 3.31"}, "cell 2": {"from_its_crystal_eV": 3.22, "charge_correction_in_that_eV": 1.73, "film's_bonds_changed": "none", "neighbours_Å": "O 1.98, O 2.10, O 2.10, O 2.17, O 2.21", "guest's_Bader_charge_e": 1.43, "cell's_moment_μB": 0, "lowest_empty_level": {"over_the_film's_valence_edge_eV": 3.05, "share_on_the_guest": 0.4}, "atoms_within_3.6_Å_of_the_guest_xyz": "O -1.89 0.53 -0.23; O -0.34 -2.00 0.52; O 1.84 0.88 0.52; O 1.08 -1.24 -1.42; O 0.16 0.46 2.15; Si 0.86 -2.60 -0.49; Si 1.81 0.53 2.15; Si -2.17 1.86 0.79; O -1.05 2.90 0.26; O -1.42 0.28 -2.74; B 2.81 1.33 -0.40; Si -2.68 0.32 -1.75; B -0.82 1.03 2.98; O -1.94 1.46 2.34; O 2.96 0.59 -1.52; Si -0.66 -2.66 2.04; Si 2.49 -0.77 -2.24; O 2.45 -0.92 2.35; O 2.17 -2.75 0.43"}}}}, "doubts": ["Some of these results are doubtful; see the notes after them."], "notes_on_the_results": {"doubts": ["No lower charge than the stablest was tried."]}, "run_times": ["the guest's starting places, by geometry alone, 2 runs: 36 to 38 s each on 4 vCPUs (Intel Xeon).", "relaxations with a learned potential, and not DFT, 12 runs (111 atoms): 7 to 29 s each on one shared H100.", "relaxations at each charge, in r²SCAN at the searches' cutoff, in our DFT code, 2 runs (111 atoms): 1,681 to 3,105 s each on 8 vCPUs (AMD EPYC 9755).", "single points in r²SCAN, then r²SCAN+rVV10, then PBEsol, with the search for lower states, in our DFT code, 8 runs (110 to 111 atoms): 58 to 294 s each on 8 vCPUs (AMD EPYC, Intel Xeon).", "single points in HSE06, then DD-PBE0, with the search for lower states, in our DFT code, 2 runs (110 atoms): 16 to 19 s each on one H200.", "single points in HSE06, then DD-PBE0, with the search for lower states, in our DFT code, 6 runs (111 atoms): 15 to 22 s each on one H100.", "relaxations of the film with the guest taken out, in r²SCAN at the searches' cutoff, in our DFT code, 2 runs (110 atoms): 617 to 705 s each on 4 vCPUs (Intel Xeon).", "the free atom in r²SCAN, in our DFT code (1 atoms): 19 s on 8 vCPUs (AMD EPYC).", "the free atom in r²SCAN+rVV10, in our DFT code (1 atoms): 18 s on 8 vCPUs (AMD EPYC).", "the free atom in PBEsol, in our DFT code (1 atoms): 8 s on 8 vCPUs (AMD EPYC).", "the free atom in HSE06, in our DFT code (1 atoms): 29 s on 8 vCPUs (AMD EPYC).", "the free atom in DD-PBE0, in our DFT code (1 atoms): 34 s on 8 vCPUs (AMD EPYC).", "the guest's own crystal, relaxed in r²SCAN, in our DFT code (2 atoms): 11 s on 8 vCPUs (AMD EPYC).", "the guest's own crystal, relaxed in r²SCAN+rVV10, in our DFT code (2 atoms): 12 s on 8 vCPUs (AMD EPYC).", "the guest's own crystal, relaxed in PBEsol, in our DFT code (2 atoms): 8 s on 8 vCPUs (AMD EPYC)."]}